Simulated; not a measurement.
{"formula": "VCoIrZn", "space_group": "F-43m", "property": "Mössbauer parameters", "of": {"nucleus": "193Ir"}, "method": {"name": "r²SCAN", "program": "dft", "known_error": "These runs use the DFT code's usual PAW data, as the ground state did."}, "notes": ["The hyperfine field rests on the calculated magnetic order, leaves out its orbital and dipolar parts, which can be as large, and isn't given as a value. It has hardly been tested at this nucleus, and may be several times off.", "Spin–orbit coupling is left out, which can move the gradients at and beside Ir. In our tests it moved some heavy elements' by next to nothing, and Bi's in Bi₂Se₃ by over half.", "The gradients are those of the magnetic state, whose order, uneven filling of the orbitals or slight distortion can give a site a gradient or an asymmetry that the structure's symmetry forbids.", "The remaining notes are on the crystal's structure and ground state.", "r²SCAN can give a metal moments that are too large, or that the real one lacks, and can choose the wrong order."], "caution": "The crystal's structure or ground state is in some doubt; see the notes after the results.", "values": {"sites": {"Ir": {"isomer_shift_mm_per_s": 1.08, "quadrupole_splitting_mm_per_s": -0.14, "Vzz_1e21_V_per_m2": -0.9, "asymmetry": 0, "Vzz_axis": "along ⟨100⟩", "contact_hyperfine_field_T": null}}}, "structure": {"cell": {"a": 5.898}, "sites": [["V", "4a", 0, 0, 0], ["Co", "4c", 0.25, 0.25, 0.25], ["Ir", "4d", 0.75, 0.75, 0.75], ["Zn", "4b", 0.5, 0.5, 0.5]], "relaxed_in": "r²SCAN", "starting_structure": "a calculated one from the Alexandria database"}, "ground_state": {"method": "r²SCAN", "program": "dft", "energy_above_hull_meV_per_atom": 0, "magnetic_order": "antiferromagnetic"}, "notes_on_the_results": {"notes": ["The parameters are for atoms at rest. Velocities are for the γ ray of 73 keV. The splitting has the sign of eQVzz, for the ground level's tabulated quadrupole moment Q of +751 mb (Stone, IAEA, INDC(NDS)-0833, 2021).", "At Ir the calculation gives a contact hyperfine field of size 13.2 T.", "By Löwdin's projections in the DFT code, Ir's d orbitals hold 8.18 electrons, and dxy + dx²−y² − (dxz + dyz)/2 − dz² is −0.01, with z along the axis of Vzz. These counts move charge from anions to cations, so they compare only between sites with like neighbours, and to about 0.03 electron. A positive imbalance makes Vzz more positive, but uneven p orbitals, which aren't counted, often outweigh it.", "The isomer shift is against Ir metal, from the density at the nucleus by a straight line that is fitted to the measured shifts of 7 sites. So few sites make the known error itself unsure, and five of them are complex ions, which we calculated in salts of our own choice.", "The structure's symmetry would allow no gradient at Ir, but the magnetic order, or a distortion too slight to be shown, breaks that symmetry.", "The remaining notes are on the crystal's structure and ground state.", "In its magnetic order, a distortion strains the crystal by up to 0.4%, which is averaged out in the structure that is given."]}, "run_times": {"this_property": ["r²SCAN single point with electric field gradients (8 atoms, 3,872 k-points, spin-polarised): 56 s on 16 vCPUs (Intel Xeon).", "r²SCAN single point with electric field gradients on a coarser k-mesh as a check (8 atoms, 1,792 k-points, spin-polarised): 2.9 min on 4 vCPUs (Intel Xeon).", "r²SCAN single point (8 atoms, 864 k-points, spin-polarised): 2.1 min on 4 vCPUs (AMD EPYC).", "Together these used 35 vCPU-minutes."]}}